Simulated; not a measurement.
{"series": "The residual resistivity of Mo3Si (A15) as it loses its order", "what_changes": "the long-range chemical order, and lastly the lattice", "about": "These values are gathered from the members' own records, and the series may have further members that aren't given here. A pair of members is compared in the methods that have both. The methods disagree on it if two put it in opposite orders, each by more than any stated margin, and it's otherwise too close to tell if one is within that margin. Signs are counted likewise. A percentage is null where the mean size is within the margin. Agreement between methods doesn't show that they're right.", "quantities": [{"quantity": "the residual resistivity, in µΩ·cm", "methods_and_checks": [{"for": ["an order of 0.89", "an order of 0.75", "an order of 0.50"], "about": "The Kubo–Greenwood formula on plane-wave DFT in VASP, with our own extrapolation from an added scattering rate η to none, in three random supercells of about 200 sites, with their atoms at rest after relaxations by a learned potential and then PBEsol. The cells' scatter leaves a value unsure by several per cent or more, in all the methods alike, so close members' order is unsure. We didn't calculate whether a crystal would hold so much disorder. We compared about 680 of our results with about 3 defects for each 100 sites, in PBEsol, with the dilute limit by another method and program, which they needn't match exactly. In hosts with ample carriers, about 530 defects with no spin gave a median of 0.99 times that limit, with four fifths between 0.78 and 1.22 times, and all between 0.3 and 2.5. Another 70 weak scatterers, whose limit is under 5 µΩ·cm, gave 0.8 to 2.3 times, and 34 that were run with spin 0.2 to 1.9. In semimetals and other hosts with few carriers, 46 gave 0.1 to 3.3 times. That leaves out the cases that we call unresolved and ten whose guests lay in another place, and no larger amount was compared. The functionals share these errors, so their spread is no bound on them. This method narrowly passed its lab check on crystals. r²SCAN (or PBEsol, for three with moments) was off by a factor of 1.32 on average, where our limit for passing is 1.35, against the measured residual resistivities of 21 crystals with 2 to 26% of vacancies or solutes. It gave 0.6 to 1.3 times the measured value, but 3.5 times for one nitride whose perfect crystal is unstable. It put in the right order all ten pairs that differ only in amount, and whose measured values differ by over 20%. None had interstitials or exchanged atoms, and none was of NiAl, TiN, Ru, Mo, Rh or Ir."}, {"for": ["amorphous"], "about": "The Kubo–Greenwood formula on plane-wave DFT in VASP, with our own extrapolation from an added scattering rate η to none, in three glasses of about 140 atoms that a learned potential quenched, with their atoms at rest after relaxations by a learned potential and then PBEsol. The cells' scatter leaves a value unsure by several per cent or more, in all the methods alike, so close members' order is unsure. We haven't tested the size of the glass's cell, or the speed of its quench. This method missed its lab check on glasses. r²SCAN (or PBEsol, for one with moments) was off by a factor of 1.5 on average, where our limit for passing is 1.35, against the measured resistivities of 14 amorphous alloys of transition metals with Si, Al or N. It was too low for 12 of them, and sevenfold too low for the richest in Si. It also put two of Ti with Si in the wrong order, among three pairs that differ only in composition. All were of two elements, only one had N, and none had Cu, Ru, Rh, Ir, B, C, O or two transition metals."}], "members": [{"member": "an order of 0.89", "r²SCAN": 67.6, "PBEsol": 68.7, "LDA": 68.5}, {"member": "an order of 0.75", "r²SCAN": 99.6, "PBEsol": 97.8, "LDA": 97.2}, {"member": "an order of 0.50", "r²SCAN": 103.0, "PBEsol": 101.0, "LDA": 100.0}, {"member": "amorphous", "note": "A relaxation stopped early, with forces of up to 0.15 eV/Å and pressures of up to 0.1 GPa.", "r²SCAN": 139.0, "PBEsol": 133.0, "LDA": 131.0}], "agreement": {"margin": 2.0, "all methods": {"on_each_member's_sign": {"agree": 4, "disagree": 0}, "on_each_pair's_order": {"agree": 6, "disagree": 0}}, "PBEsol against r²SCAN": {"on_each_member's_sign": {"agree": 4, "disagree": 0}, "on_each_pair's_order": {"agree": 6, "disagree": 0}, "mean_difference": -2.17, "mean_absolute_difference_as_percent_of_the_mean_size": 2.7, "mean_absolute_difference_in_changes_between_members_as_percent_of_their_mean_size": 9.9}, "LDA against r²SCAN": {"on_each_member's_sign": {"agree": 4, "disagree": 0}, "on_each_pair's_order": {"agree": 6, "disagree": 0}, "mean_difference": -3.12, "mean_absolute_difference_as_percent_of_the_mean_size": 3.5, "mean_absolute_difference_in_changes_between_members_as_percent_of_their_mean_size": 12.5}}}]}